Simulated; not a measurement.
{"formula": "YAlCO", "space_group": "R-3m", "property": "relaxed structure and formation energy", "method": {"name": "r²SCAN", "program": "dft", "known_error": "On compounds other than oxides and halides in our tests, it missed measured formation enthalpies by 0.06 eV per atom and volumes by 1.6% on average. Its competing phases and elements may have used any of our builds. Put on one zero, their energies agreed within 0.13 meV per atom in nine of ten, but about one magnetic run in fifty ended in another state."}, "notes": ["A learned potential took the relaxation's first steps, and DFT finished it. No distortion of lower symmetry was looked for, except any that an order of spins or orbitals brings, so the crystal may be unstable against one.", "The hull is built from a list of measured and predicted phases of these elements, in the same method. Most of those were relaxed by a learned potential and then loosely by DFT, which in a few left the potential's cell as it was.", "In our tests the cohesive energies of 22 transition metals missed by 0.4 eV per atom on average, and a compound carries its elements' errors in proportion.", "A label such as Y1 counts that element's sites, in the structure's order.", "Our list of phases has no other structure of this formula, so none was compared."], "structure": {"cell": {"a": 3.459, "c": 30.948}, "sites": [["Y", "3a", 0, 0, 0], ["Y", "3b", 0, 0, 0.5], ["Al", "6c", 0, 0, 0.2407], ["C", "6c", 0, 0, 0.1147], ["O", "6c", 0, 0, 0.2993]], "relaxed_in": "r²SCAN", "before_relaxation": {"source": "a calculated one from the Open Quantum Materials Database", "space_group": "R-3m", "cell": {"a": 3.455, "c": 31.107}, "sites": [["Y", "3a", 0, 0, 0], ["Y", "3b", 0, 0, 0.5], ["Al", "6c", 0, 0, 0.24], ["C", "6c", 0, 0, 0.1151], ["O", "6c", 0, 0, 0.2987]]}}, "values": {"formation_energy_eV_per_atom": -1.846, "energy_above_hull_meV_per_atom": 19, "cohesive_energy_eV_per_atom": 6.39, "band_gap_eV": 0.82, "gap_is_direct": false, "least_direct_gap_eV": 1.42, "density_g_per_cm3": 4.47, "volume_Å3_per_atom": 13.36, "magnetic_order": "none", "dimensions_of_bonding": 3, "is_polar": false, "nearest_neighbours_Å": {"Al–O": 1.82, "Al–C": 2.11, "Y–O": 2.26, "Y–C": 2.56}, "neighbours": {"Y1": "6 O at 2.26 Å [YO₆ octahedron, angles 80 to 100°]", "Y2": "6 C at 2.56 Å, 6 Al at 3.04 Å and 6 Y at 3.46 Å [YC₆ octahedron, angles 85 to 95°]", "Al": "1 O at 1.82 Å, 3 C at 2.11 Å and 3 Y at 3.04 Å [AlOC₃ tetrahedron]", "C": "3 Al at 2.11 Å and 3 Y at 2.56 Å", "O": "1 Al at 1.82 Å and 3 Y at 2.26 Å"}, "shortest_distances_of_other_pairs_Å": {"Al–Al": 3.46}, "lowest_mixture_of_other_formulas": [{"formula": "YAl3C3", "space_group": "P6_3mc", "share_of_atoms": 0.583, "formation_energy_eV_per_atom": -0.433, "structure_is_from": "the Materials Project"}, {"formula": "Y2O3", "space_group": "Ia-3", "share_of_atoms": 0.417, "formation_energy_eV_per_atom": -3.871, "structure_is_from": "the Materials Project"}], "energy_above_that_mixture_meV_per_atom": 19}, "notes_on_the_results": {"notes": ["Through its 6 O, Y1 shares edges with 6 Y, and corners with 6 Al. Through its 6 C, Y2 shares edges with 6 Y and 6 Al, and corners with 6 Al. Through its 3 C and 1 O, Al shares edges with 3 Y, and corners with 6 Y and 6 Al (Al–C–Al 110°).", "The formation energy is relative to hcp Y (ferromagnetic in r²SCAN, unlike the real metal; the moments lower that metal by about 40 meV per Y atom), fcc Al, graphite and O₂ molecules.", "No moments survive from a start with parallel spins.", "The band gap is indirect, from Γ to the zone-boundary point k = (0, 0.5, 1). The least direct gap lies at the zone-boundary point k = (0, 0.5, 1). Here k is in the reciprocal axes of the conventional cell.", "At its size, the gap in r²SCAN is typically 20 to 40% too narrow, by our tests, and can be under half the real one."]}, "run_times": {"relaxation_and_ground_state": ["The learned potential PET-MAD, first guess at the structure, which DFT may not use (8 atoms): 12 s on 4 vCPUs (AMD EPYC).", "r²SCAN single point, 3 runs (8 atoms): from 4 s (100 k-points, spin-polarised) to 10 s (432 k-points) on 4 vCPUs, summing to 23 s.", "r²SCAN relaxation (8 atoms, 196 k-points, 5 steps): 12 s on 4 vCPUs (Intel Xeon).", "r²SCAN single point with band energies, 2 runs (8 atoms, 256 k-points): 8 s (bands at 8 k-points) and 14 s (bands at 111 k-points) on 4 vCPUs (Intel Xeon).", "Together these used 4.6 vCPU-minutes."]}}